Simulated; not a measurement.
{"formula": "SrLuIO6", "space_group": "P-31c", "property": "electric field gradients and quadrupole couplings", "method": {"name": "r²SCAN", "program": "dft", "known_error": "In our tests on 74 crystals, 83 quadrupole couplings of various elements lay typically 10% from the measured ones, and within 25% four times in five, though small ones can be far off."}, "notes": ["The gradients are for atoms at rest. Vzz is the tensor's principal value of largest size. A coupling is the size of eQVzz/h, for the isotope's tabulated quadrupole moment Q (Stone, IAEA, INDC(NDS)-0833, 2021).", "Spin–orbit coupling is left out, which can move the gradients at and beside Lu and I. In our tests it moved some heavy elements' by next to nothing, and Bi's in Bi₂Se₃ by over half.", "The remaining notes are on the crystal's structure and ground state.", "The gap in r²SCAN is typically 20 to 30% too narrow, by our tests."], "values": {"sites": {"Sr": {"Vzz_1e21_V_per_m2": -0.92, "asymmetry": 0.0, "isotope": "87Sr", "quadrupole_coupling_size_MHz": 6.81, "highest_NQR_line_MHz": 1.13}, "Lu": {"Vzz_1e21_V_per_m2": 23.4, "asymmetry": 0.0, "isotope": "175Lu", "quadrupole_coupling_size_MHz": 1976, "highest_NQR_line_MHz": 423}, "I": {"Vzz_1e21_V_per_m2": 0.93, "asymmetry": 0.0, "Vzz_axis": "along c", "isotope": "127I", "quadrupole_coupling_size_MHz": 15.4, "highest_NQR_line_MHz": 4.63}, "O": {"Vzz_1e21_V_per_m2": 14.0, "asymmetry": 0.1, "isotope": "17O", "quadrupole_coupling_size_MHz": 8.64, "highest_NQR_line_MHz": 2.59}}}, "structure": {"cell": {"a": 5.527, "c": 10.245}, "sites": [["Sr", "2b", 0, 0, 0], ["Lu", "2c", "1/3", "2/3", 0.25], ["I", "2d", "2/3", "1/3", 0.25], ["O", "12i", 0.0443, 0.3951, 0.6454]], "relaxed_in": "r²SCAN", "starting_structure": "a guess, made by putting other elements into another crystal's structure, and relaxing or resizing it with learned potentials"}, "ground_state": {"method": "r²SCAN", "program": "dft", "energy_above_hull_meV_per_atom": 0, "magnetic_order": "none"}, "notes_on_the_results": {"notes": ["By Löwdin's projections, I's p orbital along the axis of Vzz holds 0.82 electrons, and the two across it 0.82 each on average. These counts move charge from anions to cations, so they compare only between sites with like neighbours, and to about 0.03 electron. In our tests an imbalance of under 0.2 electron followed the gradient poorly."]}, "run_times": {"this_property": ["r²SCAN single point with electric field gradients (18 atoms, 196 k-points): 12 s on 4 vCPUs (AMD EPYC).", "r²SCAN single point (18 atoms, 196 k-points): 14 s on 4 vCPUs (AMD EPYC).", "Together these used 1.7 vCPU-minutes."]}}